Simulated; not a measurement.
{"formula": "VWPt2", "space_group": "Cmmm", "property": "orbital make-up of the electronic states", "method": {"name": "r²SCAN, with Löwdin's projections of the states", "program": "our DFT code", "known_error": "In our tests on 61 crystals, our DFT code and VASP agreed within 0.05 eV on a centre and 1 point on a share nine times in ten, but another choice of orbitals often changes a share by 10 to 60% of itself, and typically moves a centre by 0.1 eV, or by 0.3 for an early metal's d and 0.7 for a metal's p."}, "notes": ["Our DFT code projects the states on free atoms' orbitals, made orthogonal by Löwdin's method, and our own script averages over energy, so counts and shares are approximate.", "A shell's centre is the mean energy of the middle 80% of its filled states, over all its element's atoms, and its marks are the means around their 10% and 90% points. Its count includes its share of the bonds, so a formally empty shell has one too.", "Energies are from the Fermi level, and states are counted down to −12 eV, or −17 for V 3d and W 5d. A shell may have gaps between its marks, so its centre is a mean and needn't be a level. Weight in a distant band can pull a mark far out, and the centre too.", "Densities of states are of both spins, and are converged to about 5%, except beside narrow peaks and in dips. Those at the Fermi level are averaged over about 0.1 eV, so beside a steep edge they take in its tail.", "The rest of the states lies in shells that aren't named, such as most elements' outer s, or in no orbital, as between the atoms. Most metals' empty p shells aren't projected on, so their neighbours' counts and shares take in part of that weight.", "These states are calculated without spin–orbit coupling, which would split Pt 5d and W 5d.", "The remaining notes are on the crystal's structure and ground state.", "r²SCAN can give a metal moments that are too large, or that the real one lacks, and can choose the wrong order."], "structure": {"cell": {"a": 5.408, "b": 8.074, "c": 2.711}, "sites": [["V", "2a", 0, 0, 0], ["W", "2b", 0.5, 0, 0], ["Pt", "4f", 0.25, 0.25, 0.5]], "relaxed_in": "r²SCAN", "starting_structure": "a calculated one from the Alexandria database"}, "values": {"filled_shells": {"V 3d": {"electrons_per_atom": 3.9, "centre_eV": -1.9, "lower_mark_eV": -5.4, "upper_mark_eV": -0.4}, "W 5d": {"electrons_per_atom": 5.0, "centre_eV": -3.16, "lower_mark_eV": -6.5, "upper_mark_eV": -0.7}, "Pt 5d": {"electrons_per_atom": 8.8, "centre_eV": -4.55, "lower_mark_eV": -6.6, "upper_mark_eV": -2.1}}, "states_at_the_fermi_level_per_eV_per_atom": 0.56, "mean_states_per_eV_per_atom_in_ranges_from_the_fermi_level": {"−1.5 to 0 eV": 0.74, "−0.3 to 0 eV": 0.47, "0 to 0.3 eV": 0.84, "0 to 1.5 eV": 0.79}, "shares_at_the_fermi_level_percent": {"W 5d": 36, "V 3d": 33, "Pt 5d": 21, "the rest": 10}, "states_at_the_fermi_level_per_eV_per_atom_of_its_element": {"V 3d": 0.75, "W 5d": 0.8, "Pt 5d": 0.23}}, "ground_state": {"method": "r²SCAN", "program": "our DFT code", "energy_above_hull_meV_per_atom": 50, "magnetic_order": "antiferromagnetic"}, "notes_on_the_results": {"notes": ["Within 1.5 eV of the Fermi level the density of states, per eV and atom and averaged over about 0.1 eV, is highest (1.06) at the upper end of that range. Within 1.5 eV of the Fermi level it is lowest (0.46) at −0.15 eV."]}, "run_times": {"this_property": ["Our DFT code, r²SCAN single point with density of states (8 atoms, 9×9×9 k-mesh, 16×16×16 k-mesh for the density of states, spin-polarised): 41 s on 16 vCPUs (AMD EPYC)."]}}